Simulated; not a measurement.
{"formula": "Li2EuSiO4", "space_group": "I-42m", "property": "band gap", "method": {"name": "HSE06, without phonons or spin–orbit coupling", "program": "our DFT code", "known_error": "In our tests on three rock-salt chalcogenides of divalent europium, HSE06's gap was 1 to 1.5 eV narrower than the measured one, and we have no test on its other compounds."}, "notes": ["The least direct gap is taken within one spin.", "With divalent europium this gap depends on the code: VASP's is usually about 0.3 eV narrower than our DFT code's.", "HSE06 with spin–orbit coupling isn't set up here for magnets.", "Coordinates of k are in the reciprocal axes of the conventional cell.", "The remaining notes are on the crystal's structure and ground state.", "r²SCAN can make the volume of a compound of divalent Eu 5% too small.", "r²SCAN puts europium's filled 4f states too high, so the real gap may be much wider than r²SCAN's.", "r²SCAN can choose the wrong magnetic order, or give one to a crystal that really has none."], "structure": {"cell": {"a": 5.148, "c": 6.671}, "sites": [["Li", "4d", 0, 0.5, 0.25], ["Eu", "2a", 0, 0, 0], ["Si", "2b", 0, 0, 0.5], ["O", "8i", 0.1837, 0.1837, 0.3569]], "relaxed_in": "r²SCAN", "starting_structure": "a calculated one from the Open Quantum Materials Database"}, "values": {"band_gap_eV": 3.09, "gap_type": "indirect", "valence_top_at": "zone-boundary point k = (0.5, 0, 0.5)", "conduction_bottom_at": "Γ", "least_direct_gap_eV": 3.14, "least_direct_gap_at": "Γ", "band_gap_with_spin_orbit_eV": null}, "ground_state": {"method": "r²SCAN", "program": "our DFT code", "energy_above_hull_meV_per_atom": 5, "band_gap_eV": 1.11, "magnetic_order": "ferromagnetic"}, "notes_on_the_results": {"notes": ["Both edges belong to the majority spin.", "The remaining notes are on the crystal's structure and ground state.", "The crystal lies 5 meV per atom above another structure of this formula, one from the Materials Project in space group P3_121."]}, "run_times": {"this_property": ["Our DFT code, HSE06 single point with band energies (8 atoms, 75 k-points, bands at 5 k-points, spin-polarised): 26 s on 16 vCPUs (Intel Xeon)."]}}